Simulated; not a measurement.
{"formula": "Ca2Pt3In", "space_group": "R-3m", "property": "plasma frequency and Fermi velocity", "method": {"name": "r²SCAN", "program": "The DFT code and BoltzTraP2 26.3.1", "known_error": "In our tests on 28 metals, its plasma frequencies missed the measured ones by 13% in the median and were mostly too high, most of all in the magnets Fe and FeSn, at 1.7 and 2.6 times the measured."}, "notes": ["BoltzTraP2 interpolated the bands from 489 irreducible k-points. The sums over the Fermi surface are at 300 K, without spin–orbit coupling. The plasma frequency is Drude's, unscreened. All electrons are taken to have one mean free path λ, which isn't calculated. Correlations that make electrons heavier are left out."], "values": {"plasma_frequency_eV": 4.06, "rms_fermi_velocity_1e5_m_per_s": 5.59, "resistivity_times_mean_free_path_1e-16_ohm_m2": 17.5, "lowest_plasma_frequency_eV": 3.84, "highest_plasma_frequency_eV": 4.47, "resistivity_times_mean_free_path_along_best_axis_1e-16_ohm_m2": 14.9, "resistivity_times_mean_free_path_along_worst_axis_1e-16_ohm_m2": 19.1}, "structure": {"cell": {"a": 5.645, "c": 12.995}, "sites": [["Ca", "6c", 0, 0, 0.3768], ["Pt", "9d", 0.5, 0, 0.5], ["In", "3a", 0, 0, 0]], "relaxed_in": "r²SCAN", "starting_structure": "a calculated one from the Alexandria database"}, "ground_state": {"method": "r²SCAN", "program": "dft", "energy_above_hull_meV_per_atom": 33, "magnetic_order": "none"}, "notes_on_the_results": {"notes": ["The plasma frequency is 3.84 eV in the ab plane and 4.47 along c, with a root mean square of 4.06. On their own k-mesh, these sums have 0.40 states per eV and atom at the Fermi level.", "The resistivity times λ is 19.1 × 10⁻¹⁶ Ω m² in the ab plane and 14.9 along c, with a harmonic mean of 17.5."]}, "run_times": {"this_property": ["r²SCAN single point with band energies, 2 runs (6 atoms, 432 k-points): 12 s (bands at 77 k-points) and 19 s (bands at 189 k-points) on 4 vCPUs (AMD EPYC).", "r²SCAN single point with band energies, 3 runs (6 atoms, 432 k-points): from 9 s (bands at 489 k-points) to 16 s (bands at 320 k-points) on 16 vCPUs (AMD EPYC), summing to 34 s.", "BoltzTraP2, band interpolation and Boltzmann transport, 3 runs (6 atoms): from 4 s (5 bands, 77 irreducible k-points) to 7 s (6 bands, 489 irreducible k-points) on 4 vCPUs (AMD EPYC), summing to 17 s.", "Together these used 12 vCPU-minutes."]}}